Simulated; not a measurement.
{"formula": "RuPd2Pt", "space_group": "P4mm", "property": "orbital make-up of the electronic states", "method": {"name": "r²SCAN, with Löwdin's projections of the states", "program": "our DFT code", "known_error": "In our tests on 61 crystals, our DFT code and VASP agreed within 0.05 eV on a centre and 1 point on a share nine times in ten, but another choice of orbitals often changes a share by 10 to 60% of itself, and typically moves a centre by 0.1 eV, or by 0.3 for an early metal's d and 0.7 for a metal's p."}, "notes": ["Our DFT code projects the states on free atoms' orbitals, made orthogonal by Löwdin's method, and our own script averages over energy, so counts and shares are approximate.", "A shell's centre is the mean energy of the middle 80% of its filled states, over all its element's atoms, and its marks are the means around their 10% and 90% points. Its count includes its share of the bonds, so a formally empty shell has one too.", "Energies are from the Fermi level, and states are counted down to −12 eV. A shell may have gaps between its marks, so its centre is a mean and needn't be a level. Weight in a distant band can pull a mark far out, and the centre too.", "Densities of states are of both spins, and are converged to about 5%, except beside narrow peaks and in dips. Those at the Fermi level are averaged over about 0.1 eV, so beside a steep edge they take in its tail.", "The rest of the states lies in shells that aren't named, such as most elements' outer s, or in no orbital, as between the atoms. Most metals' empty p shells aren't projected on, so their neighbours' counts and shares take in part of that weight.", "These states are calculated without spin–orbit coupling, which would split Pt 5d."], "structure": {"cell": {"a": 2.742, "c": 7.778}, "sites": [["Ru", "1a", 0, 0, 0], ["Pd", "1a", 0, 0, 0.5001], ["Pd", "1b", 0.5, 0.5, 0.76], ["Pt", "1b", 0.5, 0.5, 0.2379]], "relaxed_in": "r²SCAN", "starting_structure": "a calculated one from the Alexandria database"}, "values": {"filled_shells": {"Ru 4d": {"electrons_per_atom": 7.1, "centre_eV": -3.08, "lower_mark_eV": -5.9, "upper_mark_eV": -0.6}, "Pd 4d": {"electrons_per_atom": 9.2, "centre_eV": -2.94, "lower_mark_eV": -5.1, "upper_mark_eV": -0.8}, "Pt 5d": {"electrons_per_atom": 8.8, "centre_eV": -3.93, "lower_mark_eV": -6.2, "upper_mark_eV": -1.1}}, "states_at_the_fermi_level_per_eV_per_atom": 1.14, "mean_states_per_eV_per_atom_in_ranges_from_the_fermi_level": {"−1.5 to 0 eV": 1.25, "−0.3 to 0 eV": 0.97, "0 to 0.3 eV": 1.48, "0 to 1.5 eV": 0.8}, "shares_at_the_fermi_level_percent": {"Ru 4d": 41, "Pd 4d": 35, "Pt 5d": 18, "the rest": 6}, "states_at_the_fermi_level_per_eV_per_atom_of_its_element": {"Ru 4d": 1.89, "Pd 4d": 0.8, "Pt 5d": 0.8}}, "ground_state": {"method": "r²SCAN", "program": "our DFT code", "energy_above_hull_meV_per_atom": 62, "magnetic_order": "none"}, "notes_on_the_results": {"notes": ["Within 1.5 eV of the Fermi level the density of states, per eV and atom and averaged over about 0.1 eV, is highest (1.58) at +0.20 eV. Within 1.5 eV of the Fermi level it is lowest (0.29) at the upper end of that range."]}, "run_times": {"this_property": ["Our DFT code, r²SCAN single point with density of states (4 atoms, 845 k-points, 5,184-point k-mesh for the density of states): 49 s on 4 vCPUs (Intel Xeon)."]}}